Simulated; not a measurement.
{"material": "amorphous Y₀.₇Si₀.₃O₁.₆₅ on monolayer MoS₂", "family": "amorphous insulators on monolayer channels", "design": {"channel": "MoS2", "host": "Y", "guest": "Si", "share": 0.3, "nitrogen": 0}, "what": "one periodic stack of amorphous Y₀.₇Si₀.₃O₁.₆₅ and monolayer MoS₂, with two interfaces", "formula": "Mo12Y30H8O75S24Si13", "method": "A stack is periodic, with one perfect trigonal prismatic sheet of 12 formula units between the two faces of a film of the insulator. The film was melted and quenched alone by the learned potential PET-MAD, with every mass set to 25 u, and four hydrogens on each face, which extra anions balance (two H₂O in an oxide). Restraints kept it within 21 Å, the anions apart, and each hydrogen on an anion near its face. That potential, with D3's dispersion, laid the sheet on the film and set the stack's height. Then r²SCAN+rVV10 relaxed its atoms for up to about eight steps at Γ, and r²SCAN at one other k-point lined up the sheet and the film's middle by the potentials at their atoms. The insulator's edges are medians over 6 cells of the glass alone, which PET-MAD quenched and r²SCAN relaxed. They are from PBE0 with 1/ε∞ of exact exchange, in one snapshot of PET-MAD's zero-point and 300 K vibrations. The sheet is cut from the 2H crystal, as r²SCAN+rVV10 relaxes that. Its edges are the free sheet's in HSE06, each moved as spin–orbit coupling moves r²SCAN's. The code is our DFT code, but for the crystal, the spin–orbit shifts and the glass's ε∞, which are VASP's.", "check_against_measurements": {"summary": "This method failed its check, against 20 barriers for holes by photoemission on MoS₂ and WS₂ of one or more layers. A change of insulator was 1.31 eV off (root mean square), where 0.5 was allowed and predicting no change gives 1.28. The values were 1.0 eV off, and the worst, one each of TiO₂ and ZnO, 2.5 eV. Three changes of channel on silica were 0.95 eV off, against 0.57. Six conduction edges by internal photoemission were from 0.4 eV too low to 1.4 eV too high. These figures are from before hydrogen was tethered to the anions in the melt. The channel's gap, which the barrier for electrons subtracts, is unchecked, as are the density, the permittivity and the bonds.", "properties": {}}, "caveats": ["The barriers rest on the dipoles of the film's faces, which the potential and the assumed amount of hydrogen set, and the standard errors leave that out. The potential feels no long-range field, and nothing keeps a film unpolarised. So a stack's barriers are for the film's middle, between faces whose own can differ by 2 eV. An insulator that is grown on a sheet may meet it quite differently, and its screening of the sheet's gap isn't included.", "A stack has a gap if r²SCAN gives it over 0.3 eV at its one k-point. The others are averaged in, and the mean is unsound if they are the majority.", "By our own rule, a cell is partly crystallised if its cations' strongest Bragg peak is over half a perfect crystal's. Glassy ones have 0.15 to 0.4 of it, and some lie between.", "The hybrid's gaps of these glasses can miss those of real films by about 2 eV either way. Silica's is 9.9 eV against a measured 8.9 (Afanas'ev and Stesmans, 2000).", "The quick quench leaves defects in some films, such as molecules of water, or silicon with under four anions."], "this_stack": {"electron_barrier_ev": 3.584, "hole_barrier_ev": 0.878, "r2scan_gap_at_one_k_point_ev": 1.491}, "mean_of_all_stacks": {"electron_barrier_ev": 3.145, "hole_barrier_ev": 1.318, "percent_with_a_gap": 100.0}, "partly_crystallised": false, "strongest_bragg_peak_of_the_cations": 0.277, "closest_pair_across_without_hydrogen": {"atoms": "S–O", "angstrom": 3.2}, "hydrogens_on_no_anion": 0, "quench_ps": 14.7, "structure_from_learned_potential": {"lattice_angstrom": [[11.0, 0.0, 0.0], [-5.5, 9.526, 0.0], [0.0, 0.0, 25.464]], "sites_fractional": [["Mo", 0.1813, 0.6641, 0.0551], ["S", 0.8457, 0.3286, 0.9952], ["S", 0.8455, 0.3307, 0.1171], ["Mo", 0.3464, 0.997, 0.0551], ["S", 0.0135, 0.6629, 0.9942], ["S", 0.0136, 0.6645, 0.1154], ["Mo", 0.1787, 0.1636, 0.0551], ["S", 0.8448, 0.8307, 0.9944], ["S", 0.8469, 0.8307, 0.1163], ["Mo", 0.3459, 0.4977, 0.0556], ["S", 0.0096, 0.1636, 0.995], ["S", 0.0122, 0.1636, 0.1166], ["Mo", 0.5121, 0.8304, 0.0556], ["S", 0.1789, 0.496, 0.9945], ["S", 0.1796, 0.4982, 0.1166], ["Mo", 0.5134, 0.3298, 0.056], ["S", 0.18, 0.9976, 0.9936], ["S", 0.1792, 0.997, 0.1159], ["Mo", 0.6786, 0.6633, 0.0557], ["S", 0.3493, 0.3326, 0.9954], ["S", 0.3454, 0.3304, 0.1159], ["Mo", 0.8445, 0.9967, 0.0558], ["S", 0.5124, 0.664, 0.9945], ["S", 0.5115, 0.6639, 0.1167], ["Mo", 0.6788, 0.163, 0.056], ["S", 0.3471, 0.8308, 0.9941], ["S", 0.3457, 0.8311, 0.1164], ["Mo", 0.8451, 0.4954, 0.0553], ["S", 0.5134, 0.1642, 0.9945], ["S", 0.5115, 0.1626, 0.1167], ["Mo", 0.0129, 0.8313, 0.0546], ["S", 0.6785, 0.4967, 0.9947], ["S", 0.6797, 0.4968, 0.1168], ["Mo", 0.0119, 0.3303, 0.0561], ["S", 0.6786, 0.9967, 0.9947], ["S", 0.6784, 0.9965, 0.1169], ["O", 0.6781, 0.9808, 0.3095], ["Si", 0.8632, 0.7872, 0.8259], ["O", 0.7364, 0.8399, 0.4922], ["O", 0.8273, 0.5317, 0.4988], ["Y", 0.0888, 0.8958, 0.3614], ["O", 0.0971, 0.819, 0.5949], ["O", 0.5123, 0.2356, 0.6451], ["Y", 0.427, 0.0823, 0.7096], ["O", 0.2462, 0.6773, 0.3692], ["Y", 0.3513, 0.5705, 0.5887], ["Y", 0.1843, 0.9381, 0.5158], ["O", 0.8868, 0.8653, 0.6244], ["Si", 0.0214, 0.3639, 0.726], ["O", 0.0307, 0.8987, 0.4566], ["O", 0.3668, 0.1439, 0.5173], ["Y", 0.7433, 0.9352, 0.5813], ["O", 0.6999, 0.6942, 0.8063], ["O", 0.1309, 0.0759, 0.5885], ["Si", 0.137, 0.3173, 0.4964], ["O", 0.1235, 0.7015, 0.7292], ["O", 0.9822, 0.8945, 0.2867], ["O", 0.3025, 0.8645, 0.4743], ["O", 0.4554, 0.1108, 0.8467], ["O", 0.5493, 0.9618, 0.6797], ["Y", 0.3212, 0.3977, 0.7251], ["O", 0.1344, 0.9739, 0.6814], ["Si", 0.9675, 0.6613, 0.7469], ["O", 0.5936, 0.9484, 0.526], ["Y", 0.4629, 0.8641, 0.3409], ["O", 0.3171, 0.3902, 0.6379], ["O", 0.4596, 0.7091, 0.7276], ["O", 0.1779, 0.4899, 0.7361], ["O", 0.1904, 0.2345, 0.8911], ["O", 0.3749, 0.9211, 0.7718], ["Y", 0.9148, 0.0373, 0.4395], ["O", 0.8531, 0.8573, 0.3839], ["O", 0.9828, 0.209, 0.5222], ["O", 0.242, 0.8101, 0.8544], ["O", 0.8334, 0.9526, 0.7282], ["Y", 0.0536, 0.3016, 0.8481], ["O", 0.751, 0.3733, 0.3281], ["Y", 0.1831, 0.2852, 0.3634], ["O", 0.9172, 0.9578, 0.8336], ["Y", 0.8226, 0.6933, 0.445], ["O", 0.0295, 0.5548, 0.3058], ["O", 0.4445, 0.4175, 0.3401], ["Y", 0.376, 0.2523, 0.5916], ["O", 0.3465, 0.4921, 0.4159], ["Y", 0.0249, 0.6236, 0.8738], ["O", 0.5661, 0.4296, 0.5446], ["O", 0.2679, 0.3611, 0.5365], ["Si", 0.4748, 0.7932, 0.6737], ["O", 0.9183, 0.643, 0.3766], ["O", 0.3214, 0.6926, 0.2735], ["O", 0.9317, 0.4039, 0.6852], ["O", 0.519, 0.8296, 0.4298], ["Si", 0.5868, 0.5285, 0.7911], ["Y", 0.7194, 0.2916, 0.821], ["O", 0.6018, 0.5604, 0.4245], ["O", 0.1641, 0.2515, 0.7907], ["O", 0.8219, 0.1905, 0.8688], ["Si", 0.1924, 0.5921, 0.3131], ["O", 0.7694, 0.1405, 0.4422], ["O", 0.9321, 0.4109, 0.3962], ["Y", 0.414, 0.5336, 0.2673], ["Si", 0.715, 0.4264, 0.544], ["O", 0.684, 0.2727, 0.5218], ["Y", 0.073, 0.0477, 0.7524], ["O", 0.4269, 0.4899, 0.8022], ["Y", 0.8843, 0.3485, 0.478], ["O", 0.638, 0.6859, 0.2438], ["Y", 0.0617, 0.2599, 0.6104], ["O", 0.6508, 0.2185, 0.7365], ["O", 0.3264, 0.7235, 0.6411], ["O", 0.5341, 0.681, 0.3411], ["O", 0.0462, 0.242, 0.6971], ["O", 0.9157, 0.2799, 0.7747], ["O", 0.1563, 0.2285, 0.4498], ["O", 0.8163, 0.434, 0.8921], ["O", 0.5837, 0.7617, 0.6355], ["O", 0.3033, 0.9412, 0.3143], ["Si", 0.4903, 0.5492, 0.381], ["O", 0.1244, 0.4534, 0.4807], ["Y", 0.7617, 0.8457, 0.3085], ["O", 0.1405, 0.5242, 0.8461], ["Y", 0.7724, 0.104, 0.7063], ["Y", 0.3514, 0.247, 0.8308], ["Y", 0.4313, 0.357, 0.4712], ["O", 0.1249, 0.4815, 0.5961], ["O", 0.9024, 0.5416, 0.7914], ["Si", 0.3199, 0.9635, 0.8252], ["O", 0.2341, 0.1189, 0.3625], ["Y", 0.7483, 0.7505, 0.696], ["O", 0.9502, 0.7946, 0.7707], ["Y", 0.7747, 0.1828, 0.3565], ["Si", 0.5773, 0.8221, 0.4875], ["O", 0.9052, 0.7328, 0.8756], ["Y", 0.4585, 0.2088, 0.3441], ["Y", 0.0759, 0.6218, 0.6409], ["O", 0.6051, 0.5202, 0.7265], ["O", 0.4512, 0.6742, 0.5128], ["O", 0.2003, 0.4481, 0.3096], ["O", 0.3613, 0.3234, 0.2454], ["Y", 0.2871, 0.6624, 0.4503], ["Y", 0.2837, 0.6842, 0.7841], ["O", 0.5044, 0.2539, 0.4249], ["O", 0.5408, 0.0729, 0.3748], ["O", 0.7949, 0.4677, 0.6002], ["Si", 0.0587, 0.9299, 0.6245], ["O", 0.5995, 0.4079, 0.8226], ["O", 0.204, 0.0129, 0.8141], ["O", 0.3506, 0.2169, 0.7412], ["Y", 0.7116, 0.3975, 0.6798], ["O", 0.8805, 0.6328, 0.6916], ["O", 0.8348, 0.1194, 0.6239], ["O", 0.9583, 0.1483, 0.3654], ["Si", 0.9011, 0.4985, 0.3509], ["Y", 0.5295, 0.0834, 0.4668], ["H", 0.3236, 0.275, 0.2127], ["H", 0.6798, 0.679, 0.2116], ["H", 0.0317, 0.9207, 0.2539], ["H", 0.2779, 0.9002, 0.2797], ["H", 0.7829, 0.1559, 0.903], ["H", 0.762, 0.4806, 0.8957], ["H", 0.1966, 0.223, 0.9281], ["H", 0.9815, 0.9894, 0.8632]]}, "structure_after_r2scan": {"lattice_angstrom": [[11.0, 0.0, 0.0], [-5.5, 9.526, 0.0], [0.0, 0.0, 25.464]], "sites_fractional": [["Mo", 0.166, 0.6361, 0.0661], ["S", 0.8318, 0.3014, 0.0052], ["S", 0.8324, 0.3033, 0.1278], ["Mo", 0.3321, 0.9692, 0.0663], ["S", 0.9996, 0.636, 0.0041], ["S", 0.9991, 0.6362, 0.127], ["Mo", 0.1646, 0.135, 0.0663], ["S", 0.8309, 0.8023, 0.005], ["S", 0.8332, 0.8025, 0.1276], ["Mo", 0.3316, 0.4694, 0.0664], ["S", 0.9975, 0.1352, 0.0051], ["S", 0.9986, 0.1355, 0.1279], ["Mo", 0.4984, 0.8025, 0.0668], ["S", 0.1651, 0.4685, 0.0048], ["S", 0.1653, 0.4698, 0.1278], ["Mo", 0.4999, 0.3025, 0.0668], ["S", 0.1659, 0.9697, 0.0045], ["S", 0.1646, 0.9684, 0.1275], ["Mo", 0.6652, 0.6355, 0.0667], ["S", 0.3337, 0.3029, 0.006], ["S", 0.3312, 0.3019, 0.1273], ["Mo", 0.8315, 0.9687, 0.0667], ["S", 0.4988, 0.636, 0.0053], ["S", 0.4975, 0.6348, 0.1281], ["Mo", 0.6654, 0.1355, 0.0668], ["S", 0.3331, 0.8032, 0.0049], ["S", 0.3314, 0.8025, 0.1278], ["Mo", 0.8323, 0.4691, 0.0658], ["S", 0.4996, 0.1361, 0.0052], ["S", 0.4985, 0.1353, 0.1281], ["Mo", 0.9988, 0.8027, 0.0656], ["S", 0.6651, 0.4693, 0.0051], ["S", 0.6667, 0.4693, 0.128], ["Mo", 0.9986, 0.3024, 0.0666], ["S", 0.665, 0.9689, 0.0054], ["S", 0.6652, 0.9688, 0.1282], ["O", 0.679, 0.9869, 0.3044], ["Si", 0.8649, 0.796, 0.8233], ["O", 0.7377, 0.8505, 0.4881], ["O", 0.8316, 0.5383, 0.4945], ["Y", 0.0983, 0.9101, 0.3577], ["O", 0.0997, 0.8274, 0.5911], ["O", 0.5132, 0.2416, 0.6419], ["Y", 0.4282, 0.0914, 0.7074], ["O", 0.2528, 0.6707, 0.3633], ["Y", 0.3507, 0.5769, 0.5845], ["Y", 0.1873, 0.9473, 0.5112], ["O", 0.8875, 0.8719, 0.6196], ["Si", 0.0212, 0.3692, 0.723], ["O", 0.0344, 0.9092, 0.4518], ["O", 0.3695, 0.1534, 0.5117], ["Y", 0.7409, 0.9412, 0.5772], ["O", 0.7024, 0.7011, 0.8037], ["O", 0.1338, 0.0847, 0.5854], ["Si", 0.1387, 0.3244, 0.4928], ["O", 0.1232, 0.7069, 0.726], ["O", 0.9894, 0.9084, 0.283], ["O", 0.3008, 0.8737, 0.4666], ["O", 0.453, 0.1184, 0.8449], ["O", 0.5475, 0.9669, 0.6775], ["Y", 0.3242, 0.4089, 0.7214], ["O", 0.131, 0.9787, 0.6782], ["Si", 0.9683, 0.6688, 0.7441], ["O", 0.5947, 0.9592, 0.5211], ["Y", 0.4626, 0.8706, 0.3358], ["O", 0.3204, 0.3992, 0.6342], ["O", 0.4534, 0.7121, 0.7242], ["O", 0.1763, 0.4943, 0.7354], ["O", 0.201, 0.2575, 0.8908], ["O", 0.3715, 0.9288, 0.7697], ["Y", 0.9143, 0.043, 0.436], ["O", 0.8542, 0.8633, 0.3807], ["O", 0.9836, 0.2156, 0.518], ["O", 0.2378, 0.8187, 0.8526], ["O", 0.8334, 0.9591, 0.7241], ["Y", 0.0603, 0.3146, 0.8445], ["O", 0.7574, 0.3835, 0.3223], ["Y", 0.1865, 0.2907, 0.361], ["O", 0.9159, 0.966, 0.83], ["Y", 0.8301, 0.7007, 0.44], ["O", 0.0371, 0.554, 0.2996], ["O", 0.4529, 0.4332, 0.3413], ["Y", 0.3791, 0.2606, 0.5878], ["O", 0.3488, 0.5033, 0.4143], ["Y", 0.0231, 0.6316, 0.8712], ["O", 0.5699, 0.436, 0.5414], ["O", 0.2693, 0.3682, 0.533], ["Si", 0.4729, 0.7982, 0.6703], ["O", 0.9276, 0.6516, 0.3705], ["O", 0.3295, 0.6916, 0.2671], ["O", 0.9317, 0.4098, 0.6826], ["O", 0.5197, 0.839, 0.4252], ["Si", 0.5892, 0.5363, 0.7876], ["Y", 0.7271, 0.3054, 0.8173], ["O", 0.6066, 0.5775, 0.4242], ["O", 0.1658, 0.2587, 0.788], ["O", 0.8326, 0.2145, 0.8699], ["Si", 0.2004, 0.59, 0.3066], ["O", 0.7683, 0.1469, 0.4363], ["O", 0.9371, 0.4168, 0.3908], ["Y", 0.4336, 0.5369, 0.2673], ["Si", 0.7199, 0.434, 0.5403], ["O", 0.688, 0.2799, 0.5183], ["Y", 0.0734, 0.0565, 0.7486], ["O", 0.4291, 0.4961, 0.7994], ["Y", 0.8854, 0.3539, 0.473], ["O", 0.6572, 0.6852, 0.244], ["Y", 0.0621, 0.2646, 0.6067], ["O", 0.6522, 0.2273, 0.7339], ["O", 0.3257, 0.7298, 0.6371], ["O", 0.5387, 0.6925, 0.3384], ["O", 0.0477, 0.2486, 0.694], ["O", 0.9153, 0.2846, 0.7718], ["O", 0.1576, 0.235, 0.4462], ["O", 0.8159, 0.4429, 0.894], ["O", 0.5832, 0.768, 0.6325], ["O", 0.28, 0.9157, 0.3102], ["Si", 0.4948, 0.566, 0.381], ["O", 0.1255, 0.4608, 0.4773], ["Y", 0.7703, 0.8585, 0.3057], ["O", 0.1409, 0.5348, 0.8446], ["Y", 0.772, 0.1102, 0.7026], ["Y", 0.3531, 0.2565, 0.8274], ["Y", 0.4372, 0.3647, 0.4674], ["O", 0.124, 0.4859, 0.5932], ["O", 0.9047, 0.5505, 0.7898], ["Si", 0.3173, 0.972, 0.8233], ["O", 0.2486, 0.1339, 0.3557], ["Y", 0.7509, 0.7585, 0.6913], ["O", 0.9525, 0.8022, 0.7685], ["Y", 0.7761, 0.1883, 0.3511], ["Si", 0.5782, 0.8319, 0.483], ["O", 0.9075, 0.7448, 0.874], ["Y", 0.4796, 0.2386, 0.338], ["Y", 0.0741, 0.6269, 0.6364], ["O", 0.6058, 0.5291, 0.7229], ["O", 0.4516, 0.6854, 0.509], ["O", 0.2096, 0.4457, 0.3017], ["O", 0.4268, 0.3315, 0.2517], ["Y", 0.2868, 0.6692, 0.4457], ["Y", 0.2823, 0.6936, 0.7811], ["O", 0.5234, 0.2742, 0.4207], ["O", 0.5403, 0.0831, 0.3664], ["O", 0.7996, 0.4773, 0.5968], ["Si", 0.0597, 0.9373, 0.6206], ["O", 0.6037, 0.4163, 0.8189], ["O", 0.2026, 0.0227, 0.8117], ["O", 0.3514, 0.2267, 0.7379], ["Y", 0.7119, 0.4041, 0.676], ["O", 0.8799, 0.6384, 0.6893], ["O", 0.8357, 0.1239, 0.6208], ["O", 0.9611, 0.1524, 0.3608], ["Si", 0.9097, 0.5061, 0.3452], ["Y", 0.5315, 0.0929, 0.4607], ["H", 0.4011, 0.2785, 0.2196], ["H", 0.7112, 0.6562, 0.2232], ["H", 0.0458, 0.9442, 0.2519], ["H", 0.2457, 0.8572, 0.2793], ["H", 0.8085, 0.2221, 0.9056], ["H", 0.7594, 0.4873, 0.8973], ["H", 0.2185, 0.2582, 0.9277], ["H", 0.9792, 0.9992, 0.8598]]}, "definitions": "The barrier for holes is the channel's valence edge less the insulator's, and that for electrons is the insulator's conduction edge less the channel's. By our own rule, the glass's valence edge passes over one filled level for every 20 anions, which in oxides usually puts it 0.2 to 0.7 eV under the highest, and with nitrogen can put it further. Its conduction edge passes over up to as many empty levels that are spread over fewer than ten atoms.", "run_times": ["r²SCAN and HSE06 on the channel in our DFT code, 2 runs (3 to 12 atoms): 8 to 30 s each on 16 vCPUs (AMD EPYC, Intel Xeon).", "melt, quench and vibrations of the glass with PET-MAD, 6 runs (106 atoms): 1,943 to 2,225 s each on 4 vCPUs (AMD EPYC).", "r²SCAN relaxation of the glass in our DFT code, 6 runs (106 atoms): 108 to 1,017 s each on 16 vCPUs (AMD EPYC, Intel Xeon).", "levels of the glass in our DFT code, once with HSE06 and twice with dielectric-dependent PBE0, 6 runs (106 atoms): 289 to 596 s each on 16 vCPUs (AMD EPYC, Intel Xeon).", "melt and quench of the film with PET-MAD, 16 runs (126 atoms): 1,366 to 2,150 s each on 4 vCPUs (AMD EPYC).", "relaxation of the sheet on the film with PET-MAD and D3, 16 runs (162 atoms): 492 to 650 s each on 4 vCPUs (AMD EPYC).", "r²SCAN+rVV10 relaxation of the stack in our DFT code, 16 runs (162 atoms): 65 to 199 s each on 16 vCPUs (AMD EPYC, Intel Xeon)."]}